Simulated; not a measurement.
{"material": "amorphous SiO₂/largely crystalline HfO₂ with an oxide layer of 50% Lu and 50% Ti", "family": "dipole layers between amorphous silica and largely crystalline hafnia", "design": {"dopant": "Lu", "codopant": "Ti", "share": 50}, "added_cations_1e14_per_cm2": {"Lu": 3.63, "Ti": 3.63}, "method": "Learned potentials made this structure. NEP89 quenched the two films, and PET-MAD relaxed them, and then, with every mass set to 25 u, melted the middle of the stack at 5000 K, held it at 3200 K for 4.5 ps, cooled it to 1400 K in 9 ps and then to 100 K, and relaxed it. r²SCAN at 500 eV (PAW, Γ point, dipole correction) then relaxed it for up to 12 steps, towards 0.12 eV/Å. Atoms tagged 0 stayed where the potentials put them, and those tagged 2 moved as one body. The undoped stacks' and crystalline oxides' values were calculated beforehand in the DFT code, with the same PAW files. A threshold shift is the vacuum step of a blank, which is the same stack with a layer of HfO₂, less this stack's.", "check_against_measurements": "This method missed its check: for six elements, differences between mean shifts were 0.32 V off, where 0.25 was allowed and predicting no change gives 0.44. That supports a large change's direction, and not its size. The other quantities are unchecked. No measured shift was compared for Lu. Measured with Ti alone, in other stacks: about +0.25 V for 1 nm of its oxide (Maeng et al., Applied Physics Letters 96, 082905, 2010).", "limits": "There is no silicon channel, gate metal or fixed charge, and the layer was put at the interface by hand. The potentials have no explicit long-range electrostatics. PET-MAD's energies favour large dipoles more than r²SCAN's do, so it probably exaggerates differences between layers. The slab's free faces can set its gap. The melt's height is fixed by an assumed volume for each oxide, which the added thickness mostly repeats.", "note": "This is one small glass. Its step scatters from glass to glass by 0.6 to 1.2 V, depending on the layer, so only the mean of many is a prediction. A state's shares are as the DFT code divides it among the atoms, and another division would give other shares.", "zero_of_the_shifts": "The blank only adds HfO₂ to HfO₂, which should shift nothing, yet its vacuum step lies 0.26 ± 0.05 V from that of the stack with no layer, for an unknown cause. So the zero of these shifts is unsure by about that much, and those from the blank were mostly more negative than the measured ones. This layer's mean shift is negative from the blank and positive from the stack with no layer, so the calculation doesn't show which way it moves a threshold.", "threshold_shift_of_all_cells_V": {"mean": -0.128, "standard_error": 0.069, "cells": 127, "mean_from_the_stack_with_no_layer": 0.135}, "r2SCAN": {"vacuum_step_hafnia_less_silica_eV": -2.249, "slab_gap_eV": 3.081, "highest_filled_state_shares": {"O": 0.93, "Si": 0.03, "Hf": 0.0, "Ti": 0.01, "Lu": 0.03}, "lowest_empty_state_shares": {"O": 0.21, "Si": 0.0, "Hf": 0.03, "Ti": 0.74, "Lu": 0.02}, "threshold_shift_V": 0.392, "largest_force_left_eV_per_angstrom": 0.096, "dopants": {"Lu": {"effective_coordination_number": 4.85, "oxygen_bond_angstrom": 2.182, "share_of_its_oxygens_on_Si": 0.53, "share_of_its_oxygens_on_Hf": 0.41}, "Ti": {"effective_coordination_number": 4.54, "oxygen_bond_angstrom": 1.874, "share_of_its_oxygens_on_Si": 0.5, "share_of_its_oxygens_on_Hf": 0.38}}, "Si_O_Si_bridges": 40, "oxygens_on_one_Si": 16, "O_O_bonds": 0}, "structure_from_the_learned_potentials": {"cell_angstrom": [10.5, 10.5, 29.0], "elements": "O O Si O Si O O O O O Si Si O O O O O O O Si O O Si O O O O O Si O O O O Si O Si O Si O O Si O O O Si O O O Si O Si Si Si Si Si O O O O O O O O O Si Si Si Si O Si O Si Hf O O O Hf Hf O O O O O O Hf Hf O O O O O O O O O O O O O O O Hf Hf O O Hf Hf O O Hf Hf O O O Hf O O Hf Hf Hf O Hf O O O O O Hf O O Hf Hf O Hf O O O O Hf Hf O O Hf Hf O O O O Ti Ti O O O O O O Lu Ti Lu Ti O O O O Lu Lu", "tags": "0001001101111000001110110011010100000101011001001011111111001111100000001122122121212221211112212222221121111222212211221121211222112111121211121111111111111111111111", "positions_angstrom": [[3.497, 2.172, 6.352], [4.709, 10.22, 8.679], [0.591, 2.062, 8.714], [7.423, 2.545, 9.404], [2.102, 1.363, 6.362], [1.678, 7.81, 5.254], [0.631, 1.796, 10.332], [3.439, 3.626, 11.564], [9.574, 1.588, 8.37], [8.775, 0.531, 10.568], [6.094, 3.419, 9.269], [9.567, 6.147, 12.103], [5.759, 3.908, 10.744], [1.025, 2.388, 5.697], [9.637, 4.157, 6.445], [4.038, 8.484, 5.906], [7.383, 0.137, 8.321], [5.687, 0.768, 6.512], [4.635, 8.661, 10.669], [4.664, 4.733, 11.631], [9.631, 6.154, 10.482], [10.448, 8.305, 8.987], [4.594, 10.299, 10.295], [8.008, 6.508, 12.621], [1.365, 6.654, 7.635], [8.922, 6.267, 8.066], [7.964, 8.07, 9.963], [2.326, 7.758, 9.908], [2.509, 8.99, 6.012], [0.536, 9.204, 14.409], [2.26, 10.498, 5.487], [3.442, 0.831, 10.814], [4.19, 7.248, 8.283], [8.236, 1.189, 9.189], [9.948, 6.637, 5.72], [6.011, 10.142, 7.654], [7.526, 5.428, 6.025], [3.897, 7.38, 9.893], [5.747, 3.474, 6.427], [5.696, 9.8, 13.394], [4.978, 2.168, 6.967], [10.497, 7.432, 12.524], [9.734, 1.807, 12.628], [4.911, 2.234, 8.61], [9.001, 5.64, 6.574], [5.924, 7.854, 14.93], [5.216, 6.1, 6.387], [1.629, 1.094, 7.911], [10.173, 0.888, 11.352], [0.963, 3.523, 8.074], [5.119, 9.241, 14.858], [9.204, 7.241, 9.35], [5.827, 0.788, 12.737], [3.272, 2.048, 11.967], [1.011, 5.623, 14.783], [4.246, 6.058, 10.728], [3.512, 9.058, 14.684], [1.868, 2.001, 12.738], [6.573, 4.87, 8.48], [2.074, 9.091, 7.565], [8.684, 9.306, 13.021], [5.95, 0.267, 11.139], [0.384, 10.024, 11.851], [4.742, 2.702, 16.246], [10.263, 8.983, 12.982], [6.244, 4.941, 6.873], [4.938, 7.596, 6.915], [1.471, 7.997, 8.56], [6.199, 8.6, 7.187], [1.042, 6.544, 6.036], [1.518, 5.007, 5.752], [0.704, 3.779, 6.472], [9.908, 8.964, 19.576], [4.649, 5.058, 20.074], [6.41, 6.472, 21.93], [9.91, 3.949, 21.741], [6.366, 3.452, 19.73], [8.159, 5.357, 22.223], [8.155, 9.236, 23.676], [8.209, 10.329, 19.988], [6.409, 3.948, 21.739], [4.687, 10.236, 20.13], [2.909, 6.472, 21.932], [10.033, 10.404, 18.108], [4.659, 5.358, 22.222], [1.158, 0.11, 22.208], [8.162, 6.797, 23.743], [9.776, 7.548, 18.038], [9.908, 1.229, 21.922], [5.18, 10.398, 15.984], [8.317, 0.98, 16.027], [7.496, 3.429, 15.181], [1.146, 5.121, 19.985], [4.656, 9.237, 23.68], [4.659, 6.796, 23.746], [8.172, 2.476, 19.794], [6.406, 9.2, 21.727], [4.657, 3.983, 23.692], [9.909, 6.475, 21.921], [4.657, 1.541, 23.737], [9.909, 9.203, 21.725], [6.41, 7.947, 23.313], [4.833, 6.182, 18.293], [2.008, 6.812, 14.416], [2.909, 9.198, 21.726], [8.111, 6.383, 18.458], [9.871, 3.708, 19.664], [1.153, 2.569, 19.943], [9.939, 2.47, 17.926], [1.158, 5.357, 22.221], [9.909, 7.945, 23.308], [1.16, 3.984, 23.693], [1.158, 1.541, 23.739], [10.09, 2.81, 14.806], [2.909, 7.946, 23.313], [2.908, 1.224, 21.921], [6.422, 7.505, 18.122], [4.835, 1.091, 17.544], [9.909, 2.691, 23.32], [6.408, 2.69, 23.319], [7.683, 5.573, 16.391], [1.134, 1.258, 18.431], [8.157, 3.983, 23.695], [6.709, 2.467, 17.749], [2.907, 3.948, 21.737], [6.465, 10.492, 18.201], [4.588, 2.535, 19.325], [4.657, 0.108, 22.207], [1.154, 6.796, 23.743], [6.408, 1.224, 21.924], [8.297, 1.059, 18.186], [2.86, 3.785, 19.561], [8.158, 1.541, 23.741], [2.92, 9.248, 19.604], [1.167, 10.428, 20.066], [6.414, 4.849, 18.311], [1.275, 7.918, 19.638], [1.157, 9.236, 23.679], [1.028, 6.445, 18.219], [8.158, 0.111, 22.207], [2.961, 0.182, 18.071], [8.142, 7.852, 19.907], [6.394, 9.032, 19.581], [2.908, 2.69, 23.317], [2.971, 5.32, 18.124], [1.943, 7.888, 17.005], [4.517, 1.688, 12.965], [1.123, 5.261, 16.406], [1.961, 8.408, 15.262], [6.261, 3.868, 16.539], [5.247, 5.169, 13.051], [4.283, 7.831, 19.292], [8.171, 5.073, 20.111], [2.377, 2.778, 17.715], [9.927, 5.766, 14.667], [10.232, 4.655, 12.408], [7.23, 8.532, 11.824], [8.426, 1.846, 14.525], [6.707, 6.05, 14.361], [0.483, 3.171, 13.198], [7.132, 1.498, 13.255], [1.777, 4.248, 14.264], [4.941, 5.269, 16.292], [9.796, 5.084, 18.178], [9.437, 4.349, 16.178], [3.063, 4.089, 16.152]]}, "structure_after_r2SCAN": {"cell_angstrom": [10.5, 10.5, 29.0], "elements": "O O Si O Si O O O O O Si Si O O O O O O O Si O O Si O O O O O Si O O O O Si O Si O Si O O Si O O O Si O O O Si O Si Si Si Si Si O O O O O O O O O Si Si Si Si O Si O Si Hf O O O Hf Hf O O O O O O Hf Hf O O O O O O O O O O O O O O O Hf Hf O O Hf Hf O O Hf Hf O O O Hf O O Hf Hf Hf O Hf O O O O O Hf O O Hf Hf O Hf O O O O Hf Hf O O Hf Hf O O O O Ti Ti O O O O O O Lu Ti Lu Ti O O O O Lu Lu", "tags": "0001001101111000001110110011010100000101011001001011111111001111100000001122122121212221211112212222221121111222212211221121211222112111121211121111111111111111111111", "positions_angstrom": [[3.497, 2.172, 6.352], [4.709, 10.22, 8.679], [0.591, 2.062, 8.714], [7.434, 2.549, 9.412], [2.102, 1.363, 6.362], [1.678, 7.81, 5.254], [0.67, 1.786, 10.33], [3.404, 3.577, 11.49], [9.574, 1.588, 8.37], [8.806, 0.51, 10.551], [6.098, 3.41, 9.248], [9.686, 6.06, 12.047], [5.742, 3.888, 10.721], [1.025, 2.388, 5.697], [9.637, 4.157, 6.445], [4.038, 8.484, 5.906], [7.383, 0.137, 8.321], [5.687, 0.768, 6.512], [4.67, 8.654, 10.672], [4.62, 4.7, 11.57], [9.688, 6.096, 10.427], [10.448, 8.305, 8.987], [4.634, 10.279, 10.279], [8.13, 6.401, 12.596], [1.365, 6.654, 7.635], [8.922, 6.267, 8.066], [8.001, 8.032, 10.01], [2.335, 7.779, 9.907], [2.509, 8.99, 6.012], [0.716, 9.125, 14.29], [2.26, 10.498, 5.487], [3.461, 0.77, 10.812], [4.19, 7.248, 8.283], [8.236, 1.189, 9.189], [9.948, 6.637, 5.72], [6.011, 10.142, 7.654], [7.526, 5.428, 6.025], [3.901, 7.388, 9.89], [5.747, 3.474, 6.427], [5.913, 9.901, 13.214], [4.978, 2.168, 6.967], [10.622, 7.373, 12.392], [9.876, 1.688, 12.604], [4.911, 2.234, 8.61], [9.001, 5.64, 6.574], [6.034, 7.861, 14.559], [5.216, 6.1, 6.387], [1.629, 1.094, 7.911], [10.231, 0.802, 11.283], [0.963, 3.523, 8.074], [5.272, 9.282, 14.601], [9.229, 7.22, 9.349], [5.992, 0.89, 12.548], [3.358, 1.997, 11.921], [1.301, 5.636, 14.526], [4.215, 6.04, 10.704], [3.67, 9.165, 14.378], [2.011, 1.865, 12.774], [6.573, 4.87, 8.48], [2.074, 9.091, 7.565], [8.832, 9.248, 12.997], [6.005, 0.38, 10.974], [0.482, 9.947, 11.733], [4.989, 2.64, 16.075], [10.402, 8.907, 12.88], [6.244, 4.941, 6.873], [4.938, 7.596, 6.915], [1.471, 7.997, 8.56], [6.199, 8.6, 7.187], [1.042, 6.544, 6.036], [1.518, 5.007, 5.752], [0.704, 3.779, 6.472], [10.18, 8.917, 19.3], [4.924, 5.029, 19.804], [6.681, 6.425, 21.645], [10.181, 3.902, 21.455], [6.657, 3.406, 19.467], [8.43, 5.309, 21.937], [8.426, 9.188, 23.391], [8.501, 10.285, 19.722], [6.681, 3.9, 21.453], [4.944, 10.228, 19.818], [3.18, 6.424, 21.647], [10.313, 10.341, 17.828], [4.93, 5.31, 21.937], [1.429, 0.062, 21.923], [8.434, 6.75, 23.457], [10.068, 7.497, 17.776], [10.18, 1.181, 21.637], [5.373, 10.337, 15.808], [8.539, 0.893, 15.785], [7.745, 3.399, 15.006], [1.423, 5.079, 19.708], [4.928, 9.189, 23.395], [4.93, 6.749, 23.46], [8.452, 2.425, 19.549], [6.677, 9.153, 21.442], [4.928, 3.936, 23.406], [10.18, 6.427, 21.635], [4.928, 1.494, 23.452], [10.18, 9.156, 21.44], [6.681, 7.899, 23.028], [5.093, 6.139, 18.04], [2.314, 6.82, 14.178], [3.18, 9.15, 21.441], [8.388, 6.347, 18.174], [10.138, 3.649, 19.384], [1.423, 2.518, 19.68], [10.191, 2.412, 17.671], [1.429, 5.31, 21.936], [10.18, 7.897, 23.022], [1.431, 3.936, 23.408], [1.43, 1.493, 23.454], [10.312, 2.772, 14.672], [3.18, 7.899, 23.028], [3.179, 1.176, 21.636], [6.683, 7.445, 17.846], [5.102, 1.013, 17.382], [10.18, 2.643, 23.035], [6.68, 2.642, 23.034], [7.946, 5.607, 16.153], [1.393, 1.218, 18.155], [8.429, 3.935, 23.41], [6.972, 2.381, 17.538], [3.178, 3.9, 21.452], [6.757, 10.406, 17.943], [4.846, 2.507, 19.083], [4.928, 0.06, 21.921], [1.425, 6.748, 23.457], [6.68, 1.177, 21.639], [8.577, 0.991, 17.931], [3.125, 3.733, 19.283], [8.43, 1.494, 23.456], [3.178, 9.192, 19.311], [1.436, 10.38, 19.785], [6.661, 4.784, 18.033], [1.55, 7.867, 19.39], [1.428, 9.188, 23.394], [1.317, 6.398, 17.971], [8.43, 0.063, 21.922], [3.205, 0.144, 17.806], [8.405, 7.813, 19.622], [6.64, 8.954, 19.304], [3.18, 2.642, 23.031], [3.253, 5.265, 17.85], [2.306, 7.861, 16.808], [4.668, 1.748, 12.869], [1.408, 5.273, 16.146], [2.208, 8.402, 15.058], [6.501, 3.757, 16.325], [5.202, 5.097, 13.004], [4.596, 7.799, 19.072], [8.419, 5.018, 19.824], [2.609, 2.755, 17.443], [10.22, 5.792, 14.416], [10.338, 4.543, 12.266], [7.32, 8.403, 11.909], [8.651, 1.792, 14.304], [6.727, 5.957, 14.261], [0.657, 3.101, 13.059], [7.296, 1.605, 13.056], [2.001, 4.238, 14.006], [5.216, 5.228, 16.014], [10.073, 5.038, 17.914], [9.675, 4.387, 15.903], [3.325, 4.05, 15.872]]}, "run_times": ["melt and quench of 2 cells with the learned potential PET-MAD, 64 runs (166 atoms): 2,174 to 5,168 s each on 4 vCPUs (AMD EPYC, Intel Xeon).", "r²SCAN relaxation, 128 runs (166 atoms): 127 to 1,199 s each on 16 vCPUs (AMD EPYC, Intel Xeon).", "HSE06 single point, 3 runs (166 atoms): 508 to 997 s each on 16 vCPUs (AMD EPYC, Intel Xeon)."]}